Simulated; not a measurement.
{"formula": "La6Ir3Se", "space_group": "P2_1/m", "property": "Bader charges", "method": {"name": "r²SCAN, with Bader's analysis of the density", "program": "our DFT code", "known_error": "In our tests on over 100 crystals, our DFT code's and VASP's mean charges of an element differed by 0.01 e in the median, and by about 0.3 e at most, in perchlorates, where our DFT code's match a calculation with all the electrons."}, "notes": ["Sites are numbered by element in the order of the structure's list, and are given only where an element's atoms differ by 0.05 e or more.", "A Bader charge is not an oxidation state: in a salt it's usually smaller, and in an alloy it also counts how the atoms share the space.", "Our own script averages the atoms' charges, and gives any maximum of the density on a bond between two like atoms of a non-metal or metalloid to those atoms.", "Electrons between the atoms, as in an electride, count as an atom's unless the density has a maximum there.", "The values leave out spin–orbit coupling."], "structure": {"cell": {"a": 12.136, "b": 4.227, "c": 12.383, "beta": 109.35}, "sites": [["La", "2e", 0.0465, 0.25, 0.3936], ["La", "2e", 0.0927, 0.25, 0.9263], ["La", "2e", 0.2644, 0.25, 0.711], ["La", "2e", 0.4425, 0.25, 0.1287], ["La", "2e", 0.5929, 0.25, 0.4509], ["La", "2e", 0.7722, 0.25, 0.7516], ["Ir", "2e", 0.0776, 0.25, 0.1582], ["Ir", "2e", 0.506, 0.25, 0.7015], ["Ir", "2e", 0.8291, 0.25, 0.4595], ["Se", "2e", 0.6796, 0.25, 0.0712]], "relaxed_in": "r²SCAN", "starting_structure": "a calculated one from the Alexandria database"}, "values": {"mean_charges_e": {"La": 1.3, "Ir": -2.12, "Se": -1.43}, "charges_of_unlike_sites_e": {"La1": 1.28, "La2": 1.33, "La3": 1.34, "La4": 1.48, "La5": 1.13, "La6": 1.23, "Ir1": -2.14, "Ir2": -2.18, "Ir3": -2.05}, "mean_basin_volumes_Å3": {"La": 26.0, "Ir": 35.6, "Se": 37.0}}, "ground_state": {"method": "r²SCAN", "program": "our DFT code", "energy_above_hull_meV_per_atom": 19, "magnetic_order": "none"}, "run_times": {"this_property": ["Our DFT code, r²SCAN single point with Bader charges (20 atoms, 144 k-points): 78 s on 16 vCPUs (Intel Xeon)."]}}